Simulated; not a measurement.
{"formula": "Cs2Sc2UTe6", "space_group": "C2/m", "property": "refractive index and optical absorption", "method": {"name": "r²SCAN+rVV10 by independent particles, moved to HSE06's gap, without excitons, local fields, phonons or spin–orbit coupling", "program": "dft", "known_error": "We have no test on magnets, and in our tests on 54 other crystals with direct gaps over 1.2 eV, it missed the refractive index measured below the gap by 3% on average."}, "notes": ["Spin–orbit coupling, which is left out, splits a partly filled f shell, and may change the gap and this spectrum markedly.", "The onsets share the error of HSE06's gap. We have no test on such magnets, and in our tests on four magnetic dioxides of actinides HSE06 missed the measured gap by 0.3 eV on average.", "The remaining notes are on the crystal's structure and ground state.", "A partly filled 5f shell has several states in r²SCAN, and a calculation can end in one that is up to 0.1 eV per atom above the lowest, with another gap and another ranking of the magnetic orders.", "The ground state's moments on uranium are the spins alone, without the orbital moments that spin–orbit coupling brings. The real moments on uranium, and their order, may be quite different, or they may vanish.", "Spin–orbit coupling, which is left out, splits the 5f bands of uranium, and may change the band gap markedly.", "With moments on an open 5f shell, the gap in r²SCAN+rVV10 was typically one to two thirds of HSE06's in our tests, both without spin–orbit coupling, which may narrow them.", "r²SCAN+rVV10 can choose the wrong magnetic order, or give one to a crystal that really has none."], "caution": "Some of these results are doubtful; see the notes after them.", "structure": {"cell": {"a": 7.45, "b": 12.844, "c": 9.339, "beta": 104.75}, "sites": [["Cs", "4g", 0, 0.1638, 0], ["Sc", "4h", 0, 0.3331, 0.5], ["U", "2c", 0, 0, 0.5], ["Te", "4i", 0.2881, 0, 0.3149], ["Te", "8j", 0.2341, 0.1706, 0.685]], "relaxed_in": "r²SCAN+rVV10", "starting_structure": "a calculated one from the Alexandria database"}, "values": {"refractive_index_at_long_wavelengths": 2.49, "electronic_permittivity": 6.23, "refractive_index_at_589_nm": 2.74, "refractive_index_at_589_nm_by_polarisation": {"perpendicular to the ab plane": 2.48, "at 31° from a": 2.78, "at 31° from b": 2.96}, "birefringence_at_long_wavelengths": 0.274, "birefringence_at_589_nm": 0.483, "abbe_number": null, "onset_of_direct_absorption_at_1_per_μm_eV": 1.9, "onset_above_band_gap_eV": 0.13, "onset_of_direct_absorption_at_10_per_μm_eV": 2.64, "direct_absorption_at_589_nm_per_μm": 0.89, "efficiency_of_an_ideal_solar_cell_0.5_μm_thick_by_direct_absorption_percent": 19.4}, "ground_state": {"method": "r²SCAN+rVV10", "program": "dft", "energy_above_hull_meV_per_atom": 8, "magnetic_order": "antiferromagnetic", "kind_of_order_is_decided_in_this_method": false}, "notes_on_the_results": {"notes": ["Every transition is moved up by 1.10 eV, which makes the least direct gap 1.83 eV, as in HSE06. The band gap in HSE06 is 1.77 eV, and without phonons nothing is absorbed between the two. The spectrum's run in the DFT code moved the transitions up by 0.92 eV, and our own script moved them from there to HSE06's direct gap, keeping their dipoles and finding the change in ε₁ by the Kramers–Kronig relation.", "The transition across r²SCAN+rVV10's least direct gap is forbidden or nearly so: its Kane energy 2|p|²/m is under 0.01 eV. The first transition at that point whose mean Kane energy is 1 eV or more lies 0.98 eV higher.", "Some polarisation reaches 1 per μm at 1.85 eV, but from 2.13 to 2.29 eV none does, and only at 2.53 eV do they all. The first polarisation lies along a and the last nearly perpendicular to the ab plane, 88° apart. In between, the strongest absorption falls back to 0.37 per μm, at 2.21 eV.", "Up to 9 eV, the mean ε₂, smoothed by 0.1 eV, has 5 peaks, of which the lowest in energy and the most prominent are 0.46 at 2.0 eV, 9.4 at 3.6 eV, 6.9 at 5.4 eV and 6.6 at 7.3 eV.", "Light of 589 nm lies above the direct gap, so the index there is the real part of a complex one, which we haven't tested and which can change fast with the wavelength. The mean index rises by 0.3530 from 656 to 486 nm, for an Abbe number of 4.9, which doesn't count, since the crystal absorbs at or near those wavelengths.", "The mean indices, the absorption, its onsets and the efficiency are from n and k averaged over the three principal polarisations, whose permittivities are the eigenvalues of the complex tensor. The electronic permittivity is the mean of those eigenvalues in the static limit, and so needn't be the mean index squared. At 589 nm the three polarisations have indices of 2.48, 2.78 and 2.96, and coefficients 4πk/λ of 0.21, 1.9 and 0.56 per μm. The onsets that are given for single polarisations are for linear ones, which needn't be these. Where the polarisations differ much, a real film or powder can be far from their mean, depending on its grains' size and orientation.", "Sunlight (AM1.5G) offers 20.6 mA/cm² above the band gap of 1.77 eV, of which a film 500 nm thick on a mirror, with no reflection at its front, absorbs 14.4 by direct transitions. With only the radiative loss of a perfect absorber with that gap, a film's efficiency would be 19.4%. That is as uncertain as the absorption near the edge.", "The shift exceeds the gap that it corrects, so the strength of the absorption near the edge is uncertain. Where that absorption is strong, the index is uncertain too, even at long wavelengths. In a magnet one shift for all transitions is crude, and those within an ion's own shell, which colour many such crystals, are missing. With uranium, spin–orbit coupling could lower the edge by anything from almost nothing to about 1.2 eV, and no value from this spectrum is corrected for that. If p, d or f levels of uranium and Te form a band edge, spin–orbit coupling mixes them, which can brighten a weak or forbidden transition, though not one that parity forbids, and can shrink the spread between polarisations. r²SCAN+rVV10 misplaces the f levels of uranium, so the transitions from or to them are unreliable.", "A weaker band lies below the main absorption, and the onset at 1 per μm may be either's.", "The HSE06 gap to which the spectrum is moved is itself unsure. Another state of the electrons lies only 0.2 meV per atom above the one that is taken, and has a gap of about 1.6 eV, so the shift hangs on a very small difference in energy.", "The remaining notes are on the crystal's structure and ground state.", "The magnetic order is undecided, since the orders that were compared may have ended in different structures or states."]}, "run_times": {"this_property": ["HSE06 single point with band energies, with its SCF unconverged (22 atoms, 8 k-points, bands at 5 k-points, spin-polarised): 7.3 min on 32 vCPUs (Intel Xeon).", "HSE06 single point with band energies, 2 runs (22 atoms, 8 k-points, bands at 5 k-points, spin-polarised): 61 to 77 min each on 32 vCPUs (Intel Xeon).", "PBEsol+U single point, 2 runs (22 atoms, 4 k-points, spin-polarised): 52 s to 6.9 min each on 4 vCPUs (Intel Xeon).", "PBEsol+U search for the lowest filling of the orbitals (22 atoms, 4 k-points, spin-polarised, light settings): 12 min on 4 vCPUs (Intel Xeon).", "r²SCAN+rVV10 single point with independent-particle optics, 2 runs (22 atoms, 48 k-points, spin-polarised): 18 min (1 k-point for the optics, 83 empty bands) and 59 min (188 empty bands, k·p interpolation between the k-points) on 16 vCPUs.", "Together these used 99 vCPU-hours.", "Of these, the runs added for an absorption spectrum (methods run: r²SCAN+rVV10) used 20 vCPU-hours.", "A calculation may also rest on runs that weren't added for it."]}}